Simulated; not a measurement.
{"formula": "SiC", "space_group": "P3m1", "property": "point defect", "of": {"defect": "P on Si's site", "site": ["Si", "1b", "1/3", "2/3", 0.6005]}, "method": {"name": "HSE06 supercell at one k-point, with the atoms held where r²SCAN left them after a search in PBEsol, and corrected for its size", "program": "VASP 6.6.1, with our DFT code for the band gap and the permittivities, and pydefect 0.10.1 for the correction", "known_error": "Twenty donors' levels were 0.13 eV from measured ones on average, but the eight deeper than 0.1 eV were 0.3 off and the worst 1.2."}, "notes": ["Only the nearest neighbours are listed, so longer bonds may be left out.", "The remaining notes are on the crystal's structure and ground state.", "The gap in r²SCAN is typically 20 to 30% too narrow, by our tests."], "caution": "Some of these results are doubtful; see the notes after them.", "values": {"host_band_gap_eV": 2.63, "stable_charges": [1, 0], "transition_levels": [{"charges": "+1/0", "above_valence_band_eV": 2.58, "below_conduction_band_eV": 0.05, "kind": "shallow donor"}]}, "measured": ["Measured on SiC (4H, P63mc): defect level below the conduction band 93 meV (for P, 300 K, donor, cubic site).", "Measured on SiC (6H, P63mc): defect level below the conduction band 80 meV, or 0.08 eV (for P, donor, shallowest level).", "Measured on SiC (4H, P63mc): defect level below the conduction band 60 meV (for P, donor, hexagonal site).", "Measured on SiC (6H, P63mc): defect level below the conduction band 130 meV (for P, donor, cubic site).", "Measured on SiC (4H, P63mc): defect level below the conduction band 54 meV (for P, donor, shallower of two levels).", "Measured on SiC (4H, P63mc): defect level below the conduction band 60 meV, or 0.06 eV (for P, donor, hexagonal site)."], "structure": {"cell": {"a": 3.078, "c": 12.593}, "sites": [["Si", "1a", 0, 0, 0], ["Si", "1a", 0, 0, 0.4005], ["Si", "1b", "1/3", "2/3", 0.2001], ["Si", "1b", "1/3", "2/3", 0.6005], ["Si", "1c", "2/3", "1/3", 0.8003], ["C", "1a", 0, 0, 0.15], ["C", "1a", 0, 0, 0.5509], ["C", "1b", "1/3", "2/3", 0.3505], ["C", "1b", "1/3", "2/3", 0.7505], ["C", "1c", "2/3", "1/3", 0.9503]], "relaxed_in": "r²SCAN", "starting_structure": "a calculated one from the Materials Project"}, "ground_state": {"method": "r²SCAN", "program": "our DFT code", "energy_above_hull_meV_per_atom": 0, "magnetic_order": "none"}, "notes_on_the_results": {"notes": ["Charges from +1 to −1 were calculated, in a supercell of 120 atoms whose images lie 10.7 Å apart. There, at one mean-value k-point, away from Γ, VASP relaxed twelve defect structures with PBEsol, and then, with r²SCAN, the best at each charge that the defect held. A relaxation stops, often at its first step in the second functional, once it is predicted to gain under 4 meV more in the first or 8 meV in the second, and that gain is counted. One that runs out of steps may have up to 50 meV left. The size correction (after Kumagai and Oba) uses a static permittivity of 9.8 to 10.2 by axis. Of three sites it is on the one that is lowest at a charge of +1, by 0.08 and 0.14 eV in PBEsol. Its other charges were started only there, and on another site its levels may differ. Of the five sites that Si has, only three were calculated.", "VASP then ran HSE06 on two of the defect's structures and on the perfect cell, with the atoms held. Those are the states that were stable in r²SCAN or might become so, and the hybrid hasn't tested any other charge. The valence-band top is the perfect cell's highest level, moved by r²SCAN's step from its k-point to the true top, and the gap of 2.6 eV is HSE06's by our DFT code.", "As the Fermi level rises through the gap, the defect's charge goes from +1 to 0. (+1/0) is shallow: no deeper state of its electron was found, and a hydrogen-like model with a calculated band mass of 0.36 free-electron masses binds it by roughly 0.05 eV. No negative state was found to be stable in the gap.", "Counting from the valence-band top, the study from r²SCAN's energies, in the same gap, has (+1/0) shallow, about 0.05 eV from the conduction-band bottom by a hydrogen-like model.", "At a charge of +1, it has 4 C at 1.82 Å, where Si had 4 C at 1.89 Å.", "In HSE06 some of the charge is in a band at a charge of 0, so that state is left out.", "At a charge of −1 the extra electrons spread widely from each of the search's usual starting structures that settled in PBEsol, whose conduction band lies too low. So four distorted starting structures were relaxed again at a k-point where that band lies 0.56 eV higher. None gave a settled structure with those electrons localised in the gap. A DX centre isn't ruled out.", "These further numbers aren't settled. A state at a charge of 0 isn't counted, since some of the charge is in a band. If it is counted, then by HSE06's own states, at +1 and 0, (+1/0) lies 0.15 eV inside the conduction band. The energy of so spread an electron depends on the cell. At its one k-point, the perfect crystal's lowest empty level lies 0.47 eV above the conduction-band bottom, and the electron gains up to 0.11 eV by exchange with itself.", "A shallow level's depth isn't the hybrid's own, since the model takes its mass and permittivity from the study in r²SCAN. HSE06 often makes so wide a gap too narrow, by a few tenths of an eV or, in the widest, by over 2 eV, so levels may lie further from one edge or both than is given, and one just inside the true gap may be missed.", "Another form of this crystal is 1 meV per atom lower, so this one may be unstable to a distortion that this supercell can't hold.", "The remaining notes are on the crystal's structure and ground state.", "Another structure of this formula is level with the crystal within the error of its estimate. The estimate rests on a stored DFT result in VASP's r²SCAN, shifted by a fit to the scale of our DFT code's r²SCAN. Only the shift depends on a structure that a learned potential relaxed."]}, "run_times": {"this_property": ["Our DFT code, r²SCAN single point (10 atoms, 144 k-points): 7 s on 4 vCPUs (AMD EPYC).", "Our DFT code, HSE06 single point with band energies (10 atoms, 144 k-points, bands at 1 k-point): 27 s on 16 vCPUs (AMD EPYC).", "Our DFT code, r²SCAN single point with band energies (10 atoms, 225 k-points, bands at 4 k-points): 5 s on 4 vCPUs (AMD EPYC).", "Our DFT code, r²SCAN DFPT Γ-point phonons, permittivity and Born charges with their ground state (10 atoms, 144 k-points, further k-points of its own for the field's response): 15 s on 16 vCPUs (AMD EPYC).", "pydefect, finite-size charge corrections, 12 runs: 2 to 3 s each on 4 vCPUs (AMD EPYC), summing to 33 s.", "Its runs, timed or not, include those on the perfect crystal, and the semilocal search for the defect's structures."]}}